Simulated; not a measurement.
{"formula": "SrAlOsO5", "space_group": "C2/c", "property": "effective masses", "method": {"name": "r²SCAN without spin–orbit coupling or phonons, as the bare bands' conductivity masses, averaged over each edge's carriers at 300 K", "program": "The DFT code and BoltzTraP2 26.3.1", "known_error": "We have no test on magnets, whose masses depend strongly on the functional."}, "notes": ["A carrier's mass is the harmonic mean over directions.", "The distance to the next band is the least at one k-point, among the states within 0.1 eV of the edge.", "Spin–orbit coupling on its heavy atoms can change the masses markedly.", "The moments are held in their order, which a real crystal may have lost at 300 K. Another order, even of nearly the same energy, can halve or double a heavy mass.", "The remaining notes are on the crystal's structure and ground state.", "With spin–orbit coupling a gap in r²SCAN is usually too narrow, so it needn't be nearer the real one than the gap without.", "The magnetic orders were compared without spin–orbit coupling, which is strong on Os, and can change which is lowest.", "r²SCAN can choose the wrong magnetic order, or give one to a crystal that really has none."], "caution": "Some of these results are doubtful; see the notes after them.", "values": {"electron_mass_mₑ": 1.7, "electron_masses_by_direction_mₑ": {"along c": 0.62, "normal to the bc plane": 12, "along b": 33}, "electron_density_of_states_mass_mₑ": 4.5, "effective_density_of_conduction_states_at_300_K_per_cm3": 2.4e+20, "distance_to_the_next_conduction_band_of_its_spin_eV": 0.0, "hole_mass_mₑ": 2.2, "hole_masses_by_direction_mₑ": {"along c": 0.79, "normal to the bc plane": 15, "along b": 32}, "hole_density_of_states_mass_mₑ": 7.2, "effective_density_of_valence_states_at_300_K_per_cm3": 4.8e+20, "distance_to_the_next_valence_band_of_its_spin_eV": 0.0}, "structure": {"cell": {"a": 6.801, "b": 9.077, "c": 7.278, "beta": 114.54}, "sites": [["Sr", "4e", 0, 0.3332, 0.25], ["Al", "4e", 0, 0.6901, 0.25], ["Os", "4a", 0, 0, 0], ["O", "4e", 0, 0.0573, 0.25], ["O", "8f", 0.0963, 0.2021, 0.6028], ["O", "8f", 0.1982, 0.4327, 0.9105]], "relaxed_in": "r²SCAN", "starting_structure": "a calculated one from the Alexandria database"}, "ground_state": {"method": "r²SCAN", "program": "dft", "energy_above_hull_meV_per_atom": 14, "magnetic_order": "antiferromagnetic"}, "notes_on_the_results": {"notes": ["Two bands of one spin meet at the valence top, to within 5 meV.", "The gap of these bands, 1.28 eV, is well under HSE06's, 2.50, so their edges may be other states than the real ones, or have other shapes.", "The magnetic cell is twice as large as the crystal's primitive cell. That folds the bands, so the next band can be the same one, brought from another wavevector.", "The remaining notes are on the crystal's structure and ground state.", "Without a U, the gap in r²SCAN of a compound with moments on an open d shell can be several times too narrow."]}, "run_times": {"this_property": ["r²SCAN single point with band energies, 5 runs (32 atoms, 96 k-points, spin-polarised): from 36 s (bands at 50 k-points) to 2.1 min (bands at 263 k-points) on 16 vCPUs (Intel Xeon), summing to 7.3 min.", "BoltzTraP2, band interpolation and Boltzmann transport (32 atoms, 24 bands, 565 irreducible k-points): 10 s on 4 vCPUs (Intel Xeon).", "Together these used 2.0 vCPU-hours."]}}